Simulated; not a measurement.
{"formula": "MgGeO3", "space_group": "R-3", "property": "point defect", "of": {"defect": "F on O's site"}, "method": {"name": "r²SCAN supercell at one k-point, searched from several starting structures in PBEsol, corrected for its size, and set against HSE06's band edges", "program": "VASP 6.6.1, with our DFT code for the band edges and the permittivity, and pydefect 0.10.1 for the correction", "known_error": "Twenty donors' levels were 0.15 eV from measured ones on average, but the seven deeper than 0.1 eV were 0.4 off and the worst 1.4; formation energies were 0.5 eV off for Schottky and Frenkel pairs, nearly all in halides, and a like calculation of neutral oxygen vacancies was 0.8 eV off."}, "notes": ["Charges from +1 to −1 were calculated, in a supercell of 80 atoms whose images lie 9.9 Å apart. There, at one mean-value k-point, away from Γ, VASP relaxed eleven defect structures with PBEsol, and then, with r²SCAN, the best at each charge that the defect held. A relaxation stops, often at its first step in the second functional, once it is predicted to gain under 4 meV more in the first or 8 meV in the second, and that gain is counted. One that runs out of steps may have up to 50 meV left. The size correction (after Kumagai and Oba) uses a static permittivity of 10.2.", "The remaining notes are on the crystal's structure and ground state.", "The measured crystal that matches it was made under high pressure, and may be only metastable at normal pressure.", "A real form can lie above another if it is made at high pressure or temperature. DFT can also misrank two forms, as r²SCAN puts rutile above anatase, and hcp Co above bcc.", "The gap in r²SCAN is typically 20 to 30% too narrow, by our tests."], "caution": "Some of these results are doubtful; see the notes after them.", "structure": {"cell": {"a": 4.943, "c": 13.749}, "sites": [["Mg", "6c", 0, 0, 0.1415], ["Ge", "6c", 0, 0, 0.3463], ["O", "18f", 0.0175, 0.3759, 0.9227]], "relaxed_in": "r²SCAN", "starting_structure": "a measured one from the Crystallography Open Database"}, "values": {"host_band_gap_eV": 5.94, "stable_charges": [1, 0], "further_charges_may_be_stable": true, "transition_levels": [{"charges": "+1/0", "above_valence_band_eV": null, "below_conduction_band_eV": null}], "formation_energy_with_fermi_level_at_valence_band_top_eV": {"+1": -2.59, "0": null, "-1": 8.09}, "formation_energy_with_fermi_level_in_mid_gap_eV": 0.38, "growth_for_these_energies": {"favours_the_defect": "most", "chemical_potentials_from_elements_at_0_K_eV": {"F": -3.99, "O": -2.73}, "in_equilibrium_with": ["elemental Ge", "solid Mg₂GeO₄ from the Materials Project", "solid MgF₂ from the Materials Project"]}, "unpaired_electrons": {"+1": 0, "0": 1}}, "ground_state": {"method": "r²SCAN", "program": "our DFT code", "energy_above_hull_meV_per_atom": 9, "magnetic_order": "none"}, "notes_on_the_results": {"notes": ["Aligned by the mean electrostatic potential, HSE06's valence-band top lies 0.83 eV below r²SCAN's, and its conduction-band bottom 0.27 eV above r²SCAN's, whose gap is 4.84 eV with the supercell's settings. Unless it is said below, a deep level stays put while those edges move, so its depth changes by that edge's shift.", "It isn't known whether the defect can turn negative.", "At a charge of +1, it has 2 Mg at 2.02 to 2.23 Å and 2 Ge at 2.03 to 2.23 Å, where O had 2 Ge at 1.86 to 1.95 Å and 2 Mg at 2.02 to 2.18 Å. At a charge of 0 the defect has the localised electron. 42% of its orbital is on one Ge, with 42% in all on four O and 7% on one F nearby. The Ge's 5 bonds to O, of 1.84 to 1.92 Å, lengthen by between 0.04 and 0.19 Å, and its bond to F, of 2.03 Å, lengthens by 0.29 Å.", "At a charge of −1 it or the atoms near it can rearrange, but the best such structure that was found misses being stable by 0.02 eV where it comes nearest: it has 2 Mg at 1.87 to 1.95 Å and 1 Ge at 2.13 Å, where O had 2 Ge at 1.86 to 1.95 Å and 2 Mg at 2.02 to 2.18 Å (of which 1 Ge is now 2.42 Å away), and lies 0.6 Å off the site.", "The following capture's numbers are only for information, and aren't settled, since the energy of one of its two charges isn't. At a charge of 0 the defect can capture a hole from the valence-band top, which frees 4.72 eV. The atoms then move, by 2.3 amu^½ Å in mass-weighted distance, and give 1.85 eV to phonons, so the emission peaks at 2.88 eV. Of that relaxation, 0.40 eV is the correction for the cell's size, mostly for the ions' polarisation beyond it. The motion and its forces are only those within the cell. By the forces that set off that motion, the phonons' mean energy is 62 meV, and so the Huang–Rhys factor is 30. That makes the band 0.80 eV wide at half its height in the cold, and 0.87 eV at 300 K. The two states' parabolas cross 1.1 eV up, which is the classical barrier to capture without light. Any error in HSE06's gap passes into these energies.", "At a charge of 0 the electron is loosely trapped. In our tests such ones came out up to 1.1 eV deeper than in HSE06, so that charge's energy and levels aren't settled.", "These numbers aren't settled, and are only for information. With the Fermi level at the valence-band top, the formation energy came out at 2.14 eV at a charge of 0. A localised carrier's energy is from an orbital of the distorted cell without it, and moves with its band edge from r²SCAN to HSE06. Counted from the valence-band top, the runs put the level (+1/0) at 4.72 eV.", "F₂ and O₂ are taken as no richer than at 1000 K and 1 bar, and all else is at 0 K. With the Fermi level less than 2.59 eV above the valence-band top its energy is below zero, so it would form until it had pushed the Fermi level back.", "Only the nearest neighbours are listed, so longer bonds may be left out. HSE06 often makes so wide a gap too narrow, by a few tenths of an eV or, in the widest, by over 2 eV, so levels may lie further from one edge or both than is given, and one just inside the true gap may be missed. The edges' error also passes into the formation energies of charged states, and of those with a shallow or localised carrier.", "The remaining notes are on the crystal's structure and ground state.", "The crystal lies 9 meV per atom above another structure of this formula, a measured one (COD 9000963) in space group C2/c."]}, "run_times": {"this_property": ["Our DFT code, r²SCAN single point (10 atoms, 100 k-points): 6 s on 4 vCPUs (AMD EPYC).", "Our DFT code, HSE06 single point with band energies (10 atoms, 4×4×4 k-mesh, bands at 2 k-points): 13 s on 16 vCPUs (AMD EPYC).", "Our DFT code, r²SCAN single point with band energies (10 atoms, 6×6×6 k-mesh, bands at 4 k-points): 7 s on 4 vCPUs (AMD EPYC).", "Our DFT code, r²SCAN DFPT Γ-point phonons, permittivity and Born charges with their ground state (10 atoms, 100 k-points, further k-points of its own for the field's response): 8 s on 16 vCPUs (AMD EPYC).", "pydefect, finite-size charge corrections, 16 runs: 2 to 3 s each on 4 vCPUs (AMD EPYC), summing to 41 s.", "Its runs, timed or not, include those on the perfect crystal, and any on an element, but not those behind its hull of competing phases."]}}